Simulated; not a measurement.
{"formula": "CaAg2SnSe4", "space_group": "I222", "property": "piezoelectric response", "method": {"name": "r²SCAN+rVV10, from the Berry phases and stresses of strained cells, the Born charges and the vibrations at Γ, at 0 K, with the response to a field in r²SCAN", "program": "dft", "known_error": "In our tests of r²SCAN on three crystals like wurtzite, d₃₃ was 2 to 20% from the measured one, and a soft crystal's coefficients, or those whose electrons' and atoms' parts largely cancel, can be much further off."}, "notes": ["The coefficients are the independent ones of one domain, in Voigt's notation, with x along a and y in the plane of a and b. e is for a held strain, and d for a free crystal. Both change sign in the inverted crystal.", "The values leave out spin–orbit coupling.", "The remaining notes are on the crystal's structure and ground state.", "r²SCAN+rVV10 puts Cu's and Ag's filled d levels too high, so such a compound's gap is typically 0.6 to 1.1 eV too narrow, and can close."], "caution": "Some of these results are doubtful; see the notes after them.", "structure": {"cell": {"a": 7.154, "b": 7.429, "c": 7.817}, "sites": [["Ag", "4g", 0, 0.3013, 0], ["Ca", "2b", 0.5, 0, 0], ["Sn", "2c", 0, 0, 0.5], ["Se", "8k", 0.2029, 0.2037, 0.683]], "relaxed_in": "r²SCAN+rVV10", "starting_structure": "a calculated one from the Open Quantum Materials Database"}, "values": {"largest_longitudinal_e_C_per_m2": 0.51, "largest_longitudinal_d_pC_per_N": null, "largest_shear_d_pC_per_N": null, "size_of_hydrostatic_d_pC_per_N": 0.0, "largest_longitudinal_g_mV_m_per_N": null, "largest_thickness_coupling_k2_percent": 4.4, "largest_shear_thickness_coupling_k2_percent": null, "largest_clamped_film_e31f_C_per_m2": 1.27, "largest_harvesting_figure_GPa": 8.7, "e_C_per_m2": {"e14": -0.4, "e25": -0.13, "e36": -0.8}, "d_pC_per_N": null, "elastic_constants_GPa": {"C11": 86.5, "C12": 22.7, "C13": 33.1, "C22": 58.7, "C23": 23.4, "C33": 32.1, "C44": 3.7, "C55": 10.7, "C66": 3.0}}, "ground_state": {"method": "r²SCAN+rVV10", "program": "dft", "energy_above_hull_meV_per_atom": 69, "magnetic_order": "none"}, "notes_on_the_results": {"notes": ["Strain coefficients, for a free crystal, as calculated but too unsure to count: d₁₄ = −108, d₂₅ = −12.2 and d₃₆ = −265 pC/N.", "The longitudinal e is largest in size along (x, y, z) = (0.58, 0.58, 0.58), at −0.51 C/m². Of that, −0.19 comes from the electrons with the atoms held, and −0.32 from the atoms' shifts, to which the vibration at 120 cm⁻¹ (54% Se and 44% Ca, by kinetic energy) gives −0.18.", "A plate's most nearly longitudinal thickness vibration has a coupling k² of up to 4.4%, with the plate's normal along (x, y, z) = (0.48, 0.64, 0.60). Along it, the static permittivity with the cell held is 15.0, and the stiffness against stretching is 42 GPa. A shear thickness vibration's k² is too unsure to count as a result, since a small error in the forces would change it by more than a quarter.", "In a film that its substrate holds in the plane, the transverse coefficient e₃₁,f, which is the charge on its faces for a stretch in the plane, is up to 1.27 C/m² in size, with the film's normal along (x, y, z) = (0.59, 0.30, 0.75). With that normal, e₃₁,f is +1.27 C/m² for a stretch along (x, y, z) = (−0.46, 0.89, 0.01), against +0.26 for one across that. Of the +1.27, +0.41 comes from the electrons with the atoms held, and +0.86 from the atoms' shifts, to which the vibration at 120 cm⁻¹ (54% Se and 44% Ca, by kinetic energy) gives +0.60. The harvesting figure e₃₁,f²/ε is up to 8.7 GPa, with the normal along (x, y, z) = (0.55, 0.39, 0.74), where e₃₁,f is 1.23 C/m² in size and the film's relative permittivity is 19.8.", "The strain coefficients d are too unsure to count one by one, since together they would change by more than a quarter with C₁₁, C₂₂, … C₆₆ each 1 GPa stiffer and the vibrations stiffer by their likely error. Most of that change comes from the elastic constants. So stiffened, the largest longitudinal d would be 45.0 pC/N, a plate's largest voltage coefficient g would be 268 mV m/N and the largest shear coefficient would be 150 pC/N. The crystal isn't polar, so an equal pressure on all sides gives no polarisation.", "Those oversensitive figures came out as follows: the shear k² 41.4%, the largest longitudinal d 74.1 pC/N, a plate's largest g 372.8 mV m/N and the largest shear coefficient 264.6 pC/N."]}, "run_times": {"this_property": ["r²SCAN+rVV10 finite-difference Γ-point phonons with their ground state (8 atoms, 192 k-points): 1.7 min on 16 vCPUs (Intel Xeon).", "r²SCAN DFPT permittivity and Born charges with their ground state (8 atoms, 192 k-points, further k-points of its own for the field's response): 33 s on 16 vCPUs (Intel Xeon).", "r²SCAN+rVV10 single point with Berry-phase polarisation (8 atoms, 7×7×7 k-mesh): 24 s on 4 vCPUs (Intel Xeon).", "r²SCAN+rVV10 single point with Berry-phase polarisation, 6 runs (8 atoms, 7×7×7 k-mesh): 12 to 24 s each on 16 vCPUs, summing to 1.8 min.", "Together these used 66 vCPU-minutes."]}}